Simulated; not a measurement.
{"formula": "KAg11V4O16", "space_group": "Pbca", "property": "a calculation that gave no result", "of": "relaxed structure and ground state", "method": {"name": "rev-vdW-DF2", "program": "VASP 6.6.1", "in_general": "The crystal is relaxed with density functional theory in VASP, a plane-wave PAW code, using rev-vdW-DF2, a nonlocal van der Waals functional, with spin. DFT starts from a learned potential's guess (PET-MAD or PET-OMat) where that lies near the starting structure, and from the starting structure too where the guess goes far. A few collinear magnetic orders are tried wherever a moment survives, and the relaxation keeps the starting symmetry unless such an order lowers it. All this is at 0 K, for perfectly ordered crystals, without zero-point energy, spin–orbit coupling or a Hubbard U. VASP gives the energies, forces and stresses, and our own optimiser moves the atoms and the cell, with the stress corrected for the finite cutoff."}, "notes": ["Its times may leave out other runs that it had begun."], "structure": {"relaxed_in": null, "starting_structure": "a measured one from the Crystallography Open Database", "before_relaxation": {"space_group": "Pbca", "cell": {"a": 10.545, "b": 16.533, "c": 10.629}, "sites": [["K", "4a", 0, 0, 0], ["Ag", "4b", 0, 0, 0.5], ["Ag", "8c", 0.0185, 0.133, 0.2771], ["Ag", "8c", 0.0263, 0.632, 0.7862], ["Ag", "8c", 0.2149, 0.6259, 0.9903], ["Ag", "8c", 0.2156, 0.1233, 0.4781], ["Ag", "8c", 0.2449, 0.2462, 0.7547], ["V", "8c", 0.0012, 0.2316, 0.9866], ["V", "8c", 0.2405, 0.001, 0.7363], ["O", "8c", 0.0813, 0.6674, 0.421], ["O", "8c", 0.0836, 0.0002, 0.6836], ["O", "8c", 0.0892, 0.2055, 0.5844], ["O", "8c", 0.104, 0.1804, 0.8909], ["O", "8c", 0.104, 0.7136, 0.1089], ["O", "8c", 0.185, 0.0844, 0.1836], ["O", "8c", 0.1846, 0.5846, 0.6779], ["O", "8c", 0.2436, 0.0029, 0.8977]]}}, "notes_on_the_results": {"notes": ["It was stopped before it finished."]}, "run_times": {"this_calculation": ["The learned potential PET-OMat, first guess at the structure, which DFT may not use (128 atoms): 26 s on 4 vCPUs (AMD EPYC).", "VASP, rev-vdW-DF2 single point, 8 runs (128 atoms): from 80 min (8 k-points, light settings) to 4.8 h (16 k-points) on 32 vCPUs, summing to 23 h.", "The learned potential PET-OMat, finite-difference Hessian to precondition DFT's relaxation, 3 runs (128 atoms): 41 to 54 s each on 4 vCPUs (AMD EPYC), summing to 2.4 min.", "VASP, rev-vdW-DF2 relaxation, unfinished (128 atoms, 8 k-points): 10 h on 32 vCPUs (Intel Xeon).", "VASP, rev-vdW-DF2 relaxation, 2 runs (128 atoms): 4.5 h (8 k-points, 3 steps) and 6.4 h (4 k-points, 6 steps) on 32 vCPUs (AMD EPYC).", "VASP, rev-vdW-DF2 single point with band energies, unfinished, 2 runs (128 atoms, 18 k-points): 9.3 to 10 h each on 32 vCPUs (AMD EPYC).", "VASP, check of an input that wasn't run, unfinished: 3 s on 32 vCPUs (AMD EPYC).", "Together these used 2015 vCPU-hours."]}}